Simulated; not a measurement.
{"formula": "(I2)(AsF6)", "space_group": "C2/m", "property": "band gap", "method": {"name": "HSE06, without phonons or spin–orbit coupling, but for the values that name the coupling", "program": "dft", "known_error": ""}, "notes": ["HSE06's band edges were sought on its k-mesh, at points where the ground state's bands lie at or near their edges, and where its own levels pointed to a narrower gap. So a place that symmetry doesn't fix is usually taken from those bands, and is only rough.", "The change that spin–orbit coupling makes to the gap is from HSE06 made self-consistent with it.", "Coordinates of k are in the reciprocal axes of the conventional cell."], "caution": "The crystal's structure or ground state is in some doubt; see the notes after the results.", "structure": {"cell": {"a": 11.913, "b": 10.005, "c": 5.933, "beta": 105.22}, "sites": [["As", "4i", 0.1902, 0, 0.44], ["I", "8j", 0.0794, 0.3377, 0.8861], ["F", "4i", 0.0463, 0, 0.2855], ["F", "4i", 0.3389, 0, 0.5806], ["F", "8j", 0.1671, 0.1237, 0.6261], ["F", "8j", 0.2191, 0.1227, 0.2502]], "relaxed_in": "r²SCAN+rVV10", "starting_structure": "a calculated one from the Materials Project"}, "values": {"band_gap_eV": 1.19, "gap_type": "indirect", "valence_top_at": "zone-boundary point k = (0, 0, 0.5)", "conduction_bottom_at": "near k = (0, 0.5, 0.49)", "least_direct_gap_eV": 1.25, "least_direct_gap_at": "zone-boundary point k = (0, 0, 0.5)", "band_gap_with_spin_orbit_eV": 1.2, "least_direct_gap_with_spin_orbit_eV": 1.26}, "ground_state": {"method": "r²SCAN+rVV10", "program": "dft", "energy_above_hull_meV_per_atom": 6, "band_gap_eV": 0.58, "band_gap_with_spin_orbit_eV": 0.63, "magnetic_order": "none"}, "notes_on_the_results": {"notes": ["The remaining notes are on the crystal's structure and ground state.", "The crystal lies 6 meV per atom above another structure of this formula, one built by analogy with a form of SbI₂F₆, in space group P-1."]}, "run_times": {"this_property": ["HSE06 single point with band energies, 2 runs (18 atoms): 18 s (12 k-points, bands at 3 k-points) and 40 s (45 k-points, bands at 6 k-points) on 16 vCPUs (AMD EPYC).", "HSE06+SOC single point with band energies (18 atoms, 12 k-points, bands at 3 k-points): 72 s on 32 vCPUs (AMD EPYC).", "Together these used 54 vCPU-minutes."]}}